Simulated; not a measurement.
{"formula": "GaNbO4", "space_group": "C2/m", "property": "point defect", "of": {"defect": "Ti on Nb's site"}, "method": {"name": "HSE06 supercell at one k-point, with the atoms held where r²SCAN left them after a search in PBEsol, and corrected for its size", "program": "VASP 6.6.1, with our DFT code for the band gap and the permittivities, and pydefect 0.10.1 for the correction", "known_error": "Only two deep acceptors' levels were checked, which were 0.06 and 0.13 eV deeper than measured."}, "notes": ["Charges from +3 to −1 were calculated, in a supercell of 72 atoms whose images lie 9.5 Å apart. There, at one mean-value k-point, away from Γ, VASP relaxed 14 defect structures with PBEsol, and then, with r²SCAN, the best at each charge that the defect held. A relaxation stops, often at its first step in the second functional, once it is predicted to gain under 4 meV more in the first or 8 meV in the second, and that gain is counted. One that runs out of steps may have up to 50 meV left. The size correction (after Kumagai and Oba) uses a static permittivity of 11.7 to 18.9 by axis.", "Where Ti has a partly filled d or f shell, its levels are less sure, since its structures and spins are r²SCAN's, and a hybrid too can misplace such a shell.", "Only the nearest neighbours are listed, so longer bonds may be left out.", "In such a compound of Nb, HSE06's gap may be too wide as well as too narrow, and the levels' depths err with it.", "The remaining notes are on the crystal's structure and ground state.", "In a wide-gap oxide of Ti, V, Nb, Ta, Mo or W, the gap in r²SCAN is typically 0 to 15% below the measured edge of absorption, by our tests."], "caution": "Some of these results are doubtful; see the notes after them.", "values": {"host_band_gap_eV": 5.12, "stable_charges": null, "transition_levels": [{"charges": "+2/-1", "above_valence_band_eV": null, "below_conduction_band_eV": null}]}, "structure": {"cell": {"a": 12.491, "b": 3.795, "c": 6.622, "beta": 107.9}, "sites": [["Ga", "4i", 0.1976, 0, 0.316], ["Nb", "4i", 0.1035, 0, 0.7323], ["O", "4i", 0.0543, 0, 0.3649], ["O", "4i", 0.1379, 0, 0.0162], ["O", "4i", 0.259, 0, 0.6454], ["O", "4i", 0.3621, 0, 0.2979]], "relaxed_in": "r²SCAN", "starting_structure": "a measured one from the Crystallography Open Database"}, "ground_state": {"method": "r²SCAN", "program": "our DFT code", "energy_above_hull_meV_per_atom": 0, "magnetic_order": "none"}, "notes_on_the_results": {"notes": ["VASP then ran HSE06 on four of the defect's structures and on the perfect cell, with the atoms held. Those are the states that were stable in r²SCAN or might become so, and the hybrid hasn't tested any other charge. The valence-band top is the perfect cell's highest level, moved by r²SCAN's step from its k-point to the true top, and the gap of 5.1 eV is HSE06's by our DFT code.", "The study in r²SCAN has these doubts. The closed shell at a charge of +1 came out unstable beside a stable open one, from whose structure it wasn't started. So a lower form or spin of it may have been missed, and its energy and levels aren't settled. The hybrid ran only on its structures, so a level beside a charge of +1 isn't settled here either.", "As the Fermi level rises through the gap, the defect's charge seems to go from +2 to −1. (+2/−1) isn't settled, and came out 1.27 eV above the valence-band top and 3.86 eV below the conduction-band bottom. It takes more than one electron at once (negative U), and there the charge +1 lies 0.25 eV higher and 0 lies 0.01 eV higher.", "Counting from the valence-band top, the study from r²SCAN's energies, in the same gap, has (+2/0) at 1.10 eV; (0/−1) at 1.30 eV. Not all of that study's levels are settled.", "At a charge of −1, it has 5 O at 1.74 to 2.20 Å, where Nb had 5 O at 1.80 to 2.19 Å. At a charge of +2, with one unpaired electron and 92% of the atoms' spin on two O, it has 6 O at 1.87 to 2.10 Å, where Nb had 5 O at 1.80 to 2.19 Å, and lies 0.5 Å off the site, and one O atom has moved 1.3 Å off its site.", "At a charge of +2, HSE06 leaves a force of 1.5 eV/Å, net of any in the perfect cell, on an atom, so that state might gain up to some tenths of an eV by relaxing.", "The remaining notes are on the crystal's structure and ground state.", "The crystal's relaxation began in space group C2 with 12 atoms in the primitive cell, and ended within 0.03 Å of the higher symmetry of space group C2/m."]}, "run_times": {"this_property": ["Our DFT code, r²SCAN single point (12 atoms, 72 k-points): 6 s on 4 vCPUs (AMD EPYC).", "Our DFT code, HSE06 single point with band energies (12 atoms, 36 k-points, bands at 6 k-points): 44 s on 16 vCPUs (AMD EPYC).", "Our DFT code, r²SCAN single point with band energies (12 atoms, 135 k-points, bands at 4 k-points): 9 s on 4 vCPUs (AMD EPYC).", "Our DFT code, r²SCAN DFPT Γ-point phonons, permittivity and Born charges with their ground state (12 atoms, 72 k-points, further k-points of its own for the field's response): 23 s on 16 vCPUs (AMD EPYC).", "pydefect, finite-size charge corrections, 18 runs: 2 to 4 s each on 4 vCPUs (AMD EPYC), summing to 45 s.", "Its runs, timed or not, include those on the perfect crystal, and the semilocal search for the defect's structures."]}}